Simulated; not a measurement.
{"formula": "Zr8Bi2S", "space_group": "C2/m", "property": "Bader charges", "method": {"name": "r²SCAN, with Bader's analysis of the density", "program": "our DFT code", "known_error": "In our tests on over 100 crystals, our DFT code's and VASP's mean charges of an element differed by 0.01 e in the median, and by about 0.3 e at most, in perchlorates, where our DFT code's match a calculation with all the electrons."}, "notes": ["Sites are numbered by element in the order of the structure's list, and are given only where an element's atoms differ by 0.05 e or more.", "A Bader charge is not an oxidation state: in a salt it's usually smaller, and in an alloy it also counts how the atoms share the space.", "Our own script averages the atoms' charges, and gives any maximum of the density on a bond between two like atoms of a non-metal or metalloid to those atoms.", "Electrons between the atoms, as in an electride, count as an atom's unless the density has a maximum there.", "The values leave out spin–orbit coupling."], "values": {"mean_charges_e": {"Zr": 0.6, "Bi": -1.55, "S": -1.68}, "charges_of_unlike_sites_e": {"Zr1": 0.19, "Zr2": 0.94, "Zr3": 0.33, "Zr4": 0.92}, "mean_basin_volumes_Å3": {"Zr": 20.8, "Bi": 32.0, "S": 22.4}}, "structure": {"cell": {"a": 16.701, "b": 3.8, "c": 7.982, "beta": 94.52}, "sites": [["Zr", "4i", 0.0856, 0, 0.5106], ["Zr", "4i", 0.1583, 0, 0.0415], ["Zr", "4i", 0.2985, 0, 0.6441], ["Zr", "4i", 0.4849, 0, 0.7791], ["Bi", "4i", 0.3259, 0, 0.2451], ["S", "2a", 0, 0, 0]], "relaxed_in": "r²SCAN", "starting_structure": "a calculated one from the Alexandria database"}, "ground_state": {"method": "r²SCAN", "program": "our DFT code", "energy_above_hull_meV_per_atom": 23, "magnetic_order": "none"}, "run_times": {"this_property": ["Our DFT code, r²SCAN single point with Bader charges (11 atoms, 360 k-points): 24 s on 16 vCPUs (AMD EPYC)."]}}